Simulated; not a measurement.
{"formula": "BaSiP2", "space_group": "I-42d", "property": "Bader charges", "method": {"name": "r²SCAN+rVV10, with Bader's analysis of the density", "program": "our DFT code", "known_error": "In our tests on over 100 crystals, our DFT code's and VASP's mean charges of an element differed by 0.01 e in the median, and by about 0.3 e at most, in perchlorates, where our DFT code's match a calculation with all the electrons."}, "notes": ["A Bader charge is not an oxidation state: in a salt it's usually smaller, and in an alloy it also counts how the atoms share the space.", "Our own script averages the atoms' charges, and gives any maximum of the density on a bond between two like atoms of a non-metal or metalloid to those atoms."], "caution": "The crystal's structure or ground state is in some doubt; see the notes after the results.", "values": {"mean_charges_e": {"Ba": 1.38, "Si": 1.93, "P": -1.66}, "mean_basin_volumes_Å3": {"Ba": 26.6, "Si": 9.9, "P": 30.5}}, "structure": {"cell": {"a": 7.07, "c": 7.798}, "sites": [["Ba", "4a", 0, 0, 0], ["Si", "4b", 0, 0, 0.5], ["P", "8d", 0.355, 0.25, 0.125]], "relaxed_in": "r²SCAN+rVV10", "starting_structure": "a calculated one from the Alexandria database"}, "ground_state": {"method": "r²SCAN+rVV10", "program": "our DFT code", "energy_above_hull_meV_per_atom": 38, "magnetic_order": "none"}, "notes_on_the_results": {"notes": ["The remaining notes are on the crystal's structure and ground state.", "The crystal lies 38 meV per atom above another structure of this formula, one from Alexandria in space group C2/c.", "At its size, the gap in r²SCAN+rVV10 is typically 20 to 40% too narrow, by our tests, and can be under half the real one."]}, "run_times": {"this_property": ["Our DFT code, r²SCAN+rVV10 single point with Bader charges (8 atoms, 192 k-points): 17 s on 4 vCPUs (AMD EPYC)."]}}